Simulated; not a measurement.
{"formula": "NiTh6Cl15", "space_group": "Im-3m", "property": "Bader charges", "method": {"name": "r²SCAN+rVV10, with Bader's analysis of the density", "program": "our DFT code", "known_error": "In our tests on over 100 crystals, our DFT code's and VASP's mean charges of an element differed by 0.01 e in the median, and by about 0.3 e at most, in perchlorates, where our DFT code's match a calculation with all the electrons."}, "notes": ["A Bader charge is not an oxidation state: in a salt it's usually smaller, and in an alloy it also counts how the atoms share the space.", "Our own script averages the atoms' charges, and gives any maximum of the density on a bond between two like atoms of a non-metal or metalloid to those atoms.", "Electrons between the atoms, as in an electride, count as an atom's unless the density has a maximum there.", "The values leave out spin–orbit coupling.", "The remaining notes are on the crystal's structure and ground state.", "Without a U, r²SCAN+rVV10 can turn an insulating oxide or halide with moments into a metal.", "r²SCAN+rVV10 can give a metal moments that are too large, or that the real one lacks, and can choose the wrong order."], "caution": "The crystal's structure or ground state is in some doubt; see the notes after the results.", "values": {"mean_charges_e": {"Ni": -2.4, "Th": 2.18, "Cl": -0.71}, "mean_basin_volumes_Å3": {"Ni": 25.4, "Th": 22.5, "Cl": 34.3}}, "structure": {"cell": {"a": 11.121}, "sites": [["Ni", "2a", 0, 0, 0], ["Th", "12e", 0.2475, 0, 0], ["Cl", "6b", 0, 0.5, 0.5], ["Cl", "24h", 0, 0.251, 0.251]], "relaxed_in": "r²SCAN+rVV10", "starting_structure": "a calculated one from the Alexandria database"}, "ground_state": {"method": "r²SCAN+rVV10", "program": "our DFT code", "energy_above_hull_meV_per_atom": 44, "magnetic_order": "ferromagnetic", "kind_of_order_is_decided_in_this_method": false}, "notes_on_the_results": {"notes": ["The remaining notes are on the crystal's structure and ground state.", "The magnetic order is undecided, since the lowest states are too close to rank with confidence.", "A distortion to a lower symmetry strains the crystal by up to 0.5% and shifts atoms by up to 0.06 Å, which is averaged out in the structure that is given.", "The ground state's Fermi level lies about 0.3 eV above a gap of about 0.4 eV, with 1 electron between them for every 22 atoms."]}, "run_times": {"this_property": ["Our DFT code, r²SCAN+rVV10 single point with Bader charges (44 atoms, 108 k-points, spin-polarised): 7.7 min on 16 vCPUs (Intel Xeon)."]}}